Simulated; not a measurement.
{"formula": "CaMgCrO4F", "space_group": "C2/c", "property": "altermagnetism and spin splitting", "method": {"name": "r²SCAN+U (U = 1 eV on Cr)", "program": "dft", "known_error": "Its classing of a given order agreed with a second analysis for all 137 antiferromagnets in our tests, so it is as sure as the calculated order and structure."}, "notes": ["These values belong to the calculated collinear order, which may well not be the real one, and another order would have others.", "The remaining notes are on the crystal's structure and ground state.", "r²SCAN+U can choose the wrong magnetic order, or give one to a crystal that really has none."], "caution": "The crystal's structure or ground state is in some doubt; see the notes after the results.", "values": {"is_altermagnet": false, "largest_spin_moment_within_a_sphere_μB": 0.78}, "structure": {"cell": {"a": 6.661, "b": 8.969, "c": 7.075, "beta": 112.92}, "sites": [["Ca", "4e", 0, 0.3323, 0.25], ["Mg", "4a", 0, 0, 0], ["Cr", "4e", 0, 0.6777, 0.25], ["O", "8f", 0.1128, 0.212, 0.6205], ["O", "8f", 0.1742, 0.441, 0.922], ["F", "4e", 0, 0.0813, 0.25]], "relaxed_in": "r²SCAN+U (U = 1 eV on Cr)", "starting_structure": "a calculated one from the Open Quantum Materials Database"}, "ground_state": {"method": "r²SCAN+U", "program": "dft", "energy_above_hull_meV_per_atom": 51, "magnetic_order": "antiferromagnetic", "kind_of_order_is_decided_in_this_method": false}, "notes_on_the_results": {"notes": ["In the calculated order, spins are opposed in all of the Cr–Cr pairs at 4.01 Å and in all at 4.76 Å. The real crystal's pattern can be another.", "It isn't an altermagnet, since an inversion takes one spin's atoms to the other's, which makes the two spins' bands the same at every k-point. None of the orders that were searched is one.", "The remaining notes are on the crystal's structure and ground state.", "The magnetic order is undecided, since the lowest states are too close to rank with confidence.", "The gap depends on the order: in r²SCAN+U and on the same k-points, another state, with a net moment of 1.0 μB per formula unit, has a gap that is 0.27 eV narrower.", "In our tests on oxides of tetravalent or pentavalent Cr, so narrow a gap in r²SCAN with a U was typically a quarter of HSE06's. So it may be several times too narrow, though the only one that we could set against measurement was too wide."]}}